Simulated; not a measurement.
{"formula": "Sr4SnSe5", "space_group": "I4", "property": "spontaneous polarisation and its reversal", "method": {"name": "r²SCAN+rVV10, by the Berry phase along a path from a relaxed non-polar structure, at 0 K", "program": "The DFT code, with our own scripts for that structure, the path, the branch and the barrier", "known_error": "In our tests on 22 ferroelectric phases, the polarisation at 0 K was typically 28% from the one measured at finite temperature and usually too high, by half or more in all five with barriers under 5 meV per atom. At worst it was 6.6 times the measured one in SrBi₂Ta₂O₉ and 3.5 times in Sn₂P₂S₆, or 1.9 and 2.3 times other published values, which we took up only after seeing those misses. No measurement tests the barrier or the field."}, "notes": ["The polarisation is the change from the reference, a non-polar structure halfway to the reversed crystal, on the one branch that the Berry phase follows over 5 points of a path from there to the crystal, which are interpolated and not relaxed. It is the charge that this route carries, and one that moves other atoms, or turns whole molecules, can give another size or the opposite sign.", "The reference was relaxed with its symmetry held, and is given with its own axes, origin and order of sites.", "The shifts of the crystal's sites run from the reference to the crystal, and are measured from the mean of the Se atoms.", "The reference is the top of the path. Another route could be easier.", "The ideal field comes from the path's steepest slope of the energy against the polarisation, with the whole crystal turning over at once. Real crystals switch at far lower fields, by moving the walls between domains, if they don't break down first.", "References were sought only in the crystal's primitive cell. An antipolar order that needs a larger cell wasn't tried, and could lie far lower, even below the crystal.", "Where a cation has a lone pair, as Pb, Bi and Sn can, r²SCAN can greatly overstate the polar distortion, as it did in PbTiO₃ and Sn₂P₂S₆.", "The values leave out spin–orbit coupling.", "The remaining notes are on the crystal's structure and ground state.", "The gap in r²SCAN+rVV10 is typically 20 to 30% too narrow, by our tests."], "caution": "Some of these results are doubtful; see the notes after them.", "structure": {"cell": {"a": 9.817, "c": 6.231}, "sites": [["Sr", "8c", 0.1011, 0.2995, 0], ["Sn", "2a", 0, 0, 0.4824], ["Se", "2a", 0, 0, 0.0397], ["Se", "8c", 0.0993, 0.2984, 0.4988]], "relaxed_in": "r²SCAN+rVV10", "starting_structure": "a calculated one from the Alexandria database"}, "values": {"spontaneous_polarisation_μC_per_cm2": 8.9, "switching_barrier_upper_bound_meV_per_atom": 3.2, "polar_well_depth_upper_bound_meV_per_atom": 3.2, "ideal_switching_field_upper_bound_MV_per_cm": 3.3, "its_components_along_the_axes_μC_per_cm2": {"c": -8.9}, "quanta_between_branches_μC_per_cm2": {"c": 33.3}, "shifts_along_the_polarisation_Å": {"Sr": 0.04, "Sn": 0.15, "Se1": -0.2, "Se2": 0.05}, "reference_band_gap_eV": 1.74, "reference_energy_above_the_crystal_meV_per_atom": 3.2, "reference_structure": {"space_group": "I4/m", "cell": {"a": 9.815, "c": 6.194}, "sites": [["Sr", "8h", 0.2011, 0.3994, 0], ["Sn", "2a", 0, 0, 0], ["Se", "2b", 0, 0, 0.5], ["Se", "8h", 0.0986, 0.7026, 0]]}}, "ground_state": {"method": "r²SCAN+rVV10", "program": "dft", "energy_above_hull_meV_per_atom": 20, "magnetic_order": "none"}, "notes_on_the_results": {"notes": ["The path has a gap at every point that was calculated.", "The search went on to far references, which take a large shear, or a shift of over 1.2 Å for some atom or 0.56 Å as a root mean square. Their paths' values are printed only for comparison, since a real crystal may well not switch by so long a route.", "A far one, in space group I4/mmm, lies 209 meV per atom above the crystal. Its unrelaxed path's barrier is 209 meV per atom, and it carries 8.9 μC/cm².", "A far one, in space group P-1, lies 403 meV per atom above the crystal. Its unrelaxed path's barrier is 403 meV per atom, and it carries 24.4 μC/cm²."]}, "run_times": {"this_property": ["r²SCAN+rVV10 relaxation, 3 runs (10 atoms, 32 k-points): from 15 s (5 steps) to 15 s (2 steps) on 4 vCPUs (AMD EPYC), summing to 45 s.", "r²SCAN+rVV10 relaxation, 3 runs (10 atoms): from 10 s (160 k-points, 3 steps) to 18 s (36 k-points, 9 steps) on 16 vCPUs (AMD EPYC), summing to 42 s.", "r²SCAN+rVV10 single point with band energies, 4 runs (10 atoms): from 9 s (32 k-points, bands at 47 k-points) to 15 s (80 k-points, bands at 46 k-points) on 16 vCPUs (AMD EPYC), summing to 49 s.", "r²SCAN+rVV10 single point with band energies, 4 runs (10 atoms, 32 k-points): from 12 s (bands at 8 k-points) to 20 s (bands at 32 k-points) on 4 vCPUs (AMD EPYC), summing to 67 s.", "r²SCAN+rVV10 single point with Berry-phase polarisation, 7 runs (10 atoms, 6×6×6 k-mesh): 19 to 30 s each on 4 vCPUs (AMD EPYC), summing to 3.0 min.", "r²SCAN+rVV10 single point with Berry-phase polarisation, 16 runs (10 atoms, 6×6×6 k-mesh): 10 to 29 s each on 16 vCPUs (AMD EPYC), summing to 5.0 min.", "The learned potential PET-OMat, screening of polarisation-switching paths (10 atoms, 2 paths): 11 s on 4 vCPUs (AMD EPYC).", "r²SCAN+rVV10 single point (10 atoms, 108 k-points): 16 s on 4 vCPUs (AMD EPYC).", "r²SCAN+rVV10 single point (10 atoms, 120 k-points): 11 s on 16 vCPUs (AMD EPYC).", "Together these used 2.2 vCPU-hours."]}}